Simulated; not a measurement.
{"formula": "Pd2AsO6", "space_group": "P4_2/mnm", "property": "electric field gradients and quadrupole couplings", "method": {"name": "r²SCAN", "program": "dft", "known_error": "In our tests on 74 crystals, 83 quadrupole couplings of various elements lay typically 10% from the measured ones, and within 25% four times in five, though small ones can be far off."}, "notes": ["The gradients are for atoms at rest. Vzz is the tensor's principal value of largest size. A coupling is the size of eQVzz/h, for the isotope's tabulated quadrupole moment Q (Stone, IAEA, INDC(NDS)-0833, 2021). A site's number counts its element's sites in the structure's order."], "caution": "Some of these results are doubtful; see the notes after them.", "values": {"sites": {"Pd": {"Vzz_1e21_V_per_m2": null}, "As": {"Vzz_1e21_V_per_m2": -2.44, "asymmetry": 0.19, "Vzz_axis": "along c", "isotope": "75As", "quadrupole_coupling_size_MHz": 18.4, "highest_NQR_line_MHz": 9.25}, "O1": {"Vzz_1e21_V_per_m2": -19.0, "asymmetry": 0.27, "isotope": "17O", "quadrupole_coupling_size_MHz": 11.8, "highest_NQR_line_MHz": 3.48}, "O2": {"Vzz_1e21_V_per_m2": -18.8, "asymmetry": 0.21, "isotope": "17O", "quadrupole_coupling_size_MHz": 11.7, "highest_NQR_line_MHz": 3.47}}}, "structure": {"cell": {"a": 4.54, "c": 9.081}, "sites": [["Pd", "4e", 0, 0, 0.3324], ["As", "2a", 0, 0, 0], ["O", "4f", 0.2945, 0.2945, 0], ["O", "8j", 0.3128, 0.3128, 0.3435]], "relaxed_in": "r²SCAN", "starting_structure": "a calculated one from the Alexandria database"}, "ground_state": {"method": "r²SCAN", "program": "dft", "energy_above_hull_meV_per_atom": 31, "magnetic_order": "none"}, "notes_on_the_results": {"notes": ["In 10²¹ V/m², Vzz comes out as −5.2 (asymmetry 0.09) at Pd. That isn't given as a value, since it's what is left of large parts that cancel, on which our codes have disagreed.", "By Löwdin's projections, As's p orbital along the axis of Vzz holds 0.65 electrons, and the two across it 0.66 each on average. These counts move charge from anions to cations, so they compare only between sites with like neighbours, and to about 0.03 electron. In our tests an imbalance of under 0.2 electron followed the gradient poorly.", "At O1 and O2, a coarser mesh of k-points may change the gradient by up to a quarter, or by 0.04 × 10²¹ V/m² where it is small."]}, "run_times": {"this_property": ["r²SCAN single point with electric field gradients (18 atoms, 980 k-points): 12 s on 16 vCPUs (Intel Xeon).", "r²SCAN single point with electric field gradients (18 atoms, 486 k-points): 32 s on 4 vCPUs (Intel Xeon).", "r²SCAN single point (18 atoms, 486 k-points): 59 s on 4 vCPUs (Intel Xeon).", "Together these used 9.3 vCPU-minutes."]}}